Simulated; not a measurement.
{"formula": "ZnGeN2", "space_group": "I-42d", "property": "band gap", "method": {"name": "HSE06, without phonons or spin–orbit coupling, but for the values that name the coupling", "program": "dft", "known_error": "In our tests on 150 semiconductors to which it gave 1 to 4 eV, HSE06 missed the measured gap by 0.3 eV on average, and was up to about 1 eV too narrow in ionic ones."}, "values": {"band_gap_eV": 3.0, "gap_type": "direct", "valence_top_at": "Γ", "conduction_bottom_at": "Γ", "least_direct_gap_eV": 3.0, "band_gap_with_spin_orbit_eV": 3.0}, "measured": ["Measured on ZnGeN2 (Pna21): band gap 3.2 eV (powder, diffuse reflectance at room temperature).", "Measured on ZnGeN2 (orthorhombic, Pna21): band gap 3.3 eV (direct).", "Measured on ZnGeN2 (Pna21): band gap 3.4 eV (vapor-liquid-solid grown, photoluminescence).", "Measured on ZnGeN2 (Pna21): band gap 3.3 eV (approximate value).", "Measured on ZnGeN2 (Pna21): band gap 3.4 eV (direct).", "Measured on ZnGeN2 (Pna21): band gap 3.2 eV."], "structure": {"cell": {"a": 4.552, "c": 8.742}, "sites": [["Zn", "4a", 0, 0, 0], ["Ge", "4b", 0, 0, 0.5], ["N", "8d", 0.2823, 0.25, 0.125]], "relaxed_in": "r²SCAN", "starting_structure": "a calculated one from the Alexandria database"}, "ground_state": {"method": "r²SCAN", "program": "dft", "energy_above_hull_meV_per_atom": 6, "band_gap_eV": 2.04, "magnetic_order": "none"}, "notes_on_the_results": {"notes": ["Spin–orbit coupling doesn't change the gap in r²SCAN on this structure, and so is taken not to change HSE06's.", "The remaining notes are on the crystal's structure and ground state.", "The crystal lies 6 meV per atom above another structure of this formula, a measured one (COD 1528213) in space group Pna2_1."]}, "run_times": {"this_property": ["HSE06 single point (8 atoms, 5×5×5 k-mesh): 7 s on 16 vCPUs (AMD EPYC).", "r²SCAN+SOC single point with band energies (8 atoms, 5×5×5 k-mesh, with a search for the band edges over many further k-points): 9 s on 16 vCPUs (AMD EPYC).", "Together these used 4.3 vCPU-minutes.", "Of these, the runs added for a study of the band edges with spin–orbit coupling (methods run: r²SCAN+SOC) used 2.4 vCPU-minutes.", "A calculation may also rest on runs that weren't added for it."]}}